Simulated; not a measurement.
{"material": "amorphous Al₅₇B₂₂Ge₁₆Ti₅ oxide", "nominal_atomic_percent": {"Al": 21.88, "B": 8.45, "Ge": 6.14, "O": 61.61, "Ti": 1.92}, "how_its_cells_were_made": "The learned potential PET-MAD-S 1.6 cooled 6 melts of about 99 atoms (starting temperature 3400 to 3800 K) at 93 to 100 K/ps, with its pressure corrected to DFT's, to 45% of their starting temperature, and then to 300 K in a few ps. VASP, in r²SCAN+rVV10 without spin, then relaxed each glass's atoms and volume at 0 K. Springs kept the hot anions from pairing. So fast a quench leaves more disorder than a real glass has, and the composition may really crystallise or unmix.", "cell": "Number 2 of 6. One cell's values scatter about the glass's.", "atoms_in_the_cell": {"Al": 21, "B": 9, "Ge": 6, "O": 61, "Ti": 2}, "structure": {"method": "A learned potential's quench, last relaxed in r²SCAN+rVV10 by our DFT code.", "cubic_cell_side_angstrom": 10.302, "positions_angstrom": {"Al": [[1.05, 7.2, 4.32], [7.89, 0.34, 5.86], [3.25, 8.38, 5.45], [9.97, 6.64, 8.42], [7.02, 5.71, 8.75], [9.13, 2.36, 10.23], [5.41, 0.23, 0.6], [3.67, 1.69, 9.15], [3.06, 3.52, 1.19], [0.67, 8.78, 9.94], [7.26, 1.04, 8.74], [4.53, 4.22, 7.3], [4.0, 7.86, 0.14], [9.78, 5.1, 3.3], [5.41, 1.03, 3.8], [7.98, 3.3, 4.22], [10.2, 8.95, 6.48], [5.86, 3.15, 9.83], [4.95, 8.16, 2.65], [7.14, 6.54, 3.74], [8.84, 6.64, 1.02]], "B": [[5.2, 3.04, 4.95], [5.66, 9.04, 4.77], [2.75, 0.81, 1.49], [0.98, 9.75, 2.25], [9.69, 1.29, 7.73], [8.49, 2.89, 6.8], [0.51, 4.47, 0.75], [8.04, 0.42, 1.26], [2.47, 6.34, 7.62]], "Ge": [[5.78, 5.56, 1.04], [5.85, 8.62, 7.6], [2.67, 9.22, 8.14], [9.12, 9.01, 3.28], [8.65, 5.95, 6.2], [0.05, 1.75, 4.17]], "O": [[1.11, 5.8, 3.19], [2.36, 10.03, 2.25], [9.73, 2.63, 7.32], [9.78, 5.19, 1.41], [2.42, 8.4, 9.82], [7.51, 1.91, 6.98], [6.09, 3.89, 1.08], [0.37, 9.78, 0.97], [8.63, 1.59, 4.67], [3.33, 5.37, 7.38], [5.12, 4.13, 5.67], [2.44, 0.74, 8.29], [6.32, 0.03, 4.97], [7.96, 4.9, 3.43], [9.36, 1.0, 9.01], [5.23, 8.81, 1.02], [0.14, 0.3, 3.21], [8.55, 7.25, 2.69], [7.19, 6.43, 5.49], [7.97, 9.73, 2.22], [0.77, 9.02, 8.16], [5.88, 4.38, 8.46], [9.9, 3.34, 3.59], [2.91, 7.64, 7.2], [3.82, 4.44, 2.5], [3.42, 7.4, 1.87], [6.36, 8.21, 3.85], [9.62, 0.32, 6.75], [9.95, 6.03, 4.96], [8.66, 5.43, 8.03], [9.35, 7.5, 7.02], [7.58, 2.7, 9.5], [4.7, 6.26, 10.17], [0.15, 3.46, 10.25], [8.84, 9.15, 5.02], [3.56, 0.59, 0.36], [5.48, 1.37, 9.27], [2.34, 2.06, 1.79], [3.19, 9.96, 6.34], [5.18, 8.37, 5.98], [5.48, 1.02, 2.13], [2.91, 6.93, 4.42], [6.61, 7.22, 8.14], [1.82, 4.79, 0.98], [7.06, 9.91, 7.53], [3.94, 3.2, 10.03], [4.52, 9.01, 8.72], [5.75, 6.4, 2.56], [9.79, 7.4, 10.02], [7.24, 0.15, 0.12], [8.73, 1.56, 1.41], [4.36, 9.29, 4.02], [1.27, 6.14, 8.19], [1.38, 1.81, 5.31], [4.25, 1.96, 4.9], [3.78, 2.59, 7.47], [7.37, 6.07, 0.2], [1.26, 8.52, 5.45], [6.28, 2.67, 4.16], [0.51, 8.38, 2.93], [8.29, 3.95, 5.93]], "Ti": [[2.89, 1.45, 6.28], [2.86, 5.91, 2.76]]}}, "density": {"method": "The volume that VASP's r²SCAN+rVV10 gave after the learned potential's quench.", "known_error": "It was 4% from the measured density (root mean square) in 45 oxide glasses and dense films.", "g_per_cm3": 3.3}, "thermal_conductivity": {"method": "Calculated by the harmonic theory of Allen and Feldman, in r²SCAN+rVV10 without spin, by our plane-wave PAW DFT code. That relaxed the cell's atoms again at its volume, to 0.003 eV/Å, and found its force constants by perturbation theory, at 500 eV and Γ. They were interpolated to 4×4×4 wavevectors, with the long-ranged forces of the Born charges. A mode's diffusivity sums its couplings to the others by the heat flux, and we gave that sum's delta function a Gaussian's standard deviation of 1.6 meV, which is four spacings of the lower half of the modes. The modes have Bose–Einstein statistics, and the structure is frozen at every temperature. Anharmonicity, the long free paths of sound waves, any electrons' heat and a film's interfaces are left out.", "known_error": "It usually reads low, and it failed its check on films. For about 55 bulk oxide glasses at room temperature, it gave a median 0.8 of the measured value, and 0.65 to 1.1 for eight in ten. About a quarter of those were measured as diffusivities, which we multiplied by our own heat capacities. For 19 oxide and nitride films the median was 0.8 too, but that range was 0.5 to 1.6, and it predicted the changes between one laboratory's films no better than assuming none. In–Zn and In–Ga–Zn oxides read 0.45 to 0.75, and no oxide of Hf or Zr could be checked. Other temperatures are nearly unchecked, and the cold values can be much lower still, as Si₃N₄'s was at 100 K.", "at_300_k_w_per_m_k": 0.992, "along_x_y_and_z_at_300_k_w_per_m_k": [0.936, 0.996, 1.04], "by_temperature_w_per_m_k": {"100 K": 0.423, "150 K": 0.632, "200 K": 0.79, "250 K": 0.906, "300 K": 0.992, "400 K": 1.1, "500 K": 1.17, "600 K": 1.21}}, "dielectric_response": {"method": "Perturbation theory in r²SCAN+rVV10 by our DFT code, on a shifted 2×2×2 mesh, with the ions' part from the harmonic modes at Γ. One soft mode can dominate that part in a cell.", "known_error": "These weren't themselves checked against measurements. In 356 oxide cells both constants were a median 2% above those of a method in VASP, whose static constant erred by about 25% against measured oxides. That one was 1.6 to 1.8 times too high for five of nine films with much La or Zr, and only 0.4 to 0.6 of the four highest measured constants, those of Nb₂O₅, SrTa₂O₆, LaLuO₃ and a bismuth borate.", "electronic_dielectric_constant": 2.9, "static_dielectric_constant": 8.13, "mean_born_charges_e": {"Al": 2.88, "B": 2.27, "Ge": 3.51, "O": -1.8, "Ti": 3.92}}, "run_times": ["r²SCAN+rVV10 relaxation, perturbation theory with a field and Allen–Feldman sums in our DFT code (99 atoms): 340 s on 16 vCPUs (AMD EPYC)."]}